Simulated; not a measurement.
{"formula": "ZnSe", "space_group": "P6_3mc", "property": "lattice thermal conductivity", "of": {"temperature_K": 300}, "method": {"name": "the phonons' Boltzmann equation with three-phonon, four-phonon and isotope scattering, and wave-like tunnelling between branches, on forces from r²SCAN", "program": "The DFT code, phono3py 4.13 and FourPhonon 1.3, with our own scripts for the force constants", "known_error": "In our test of r²SCAN near 300 K on 44 crystals that are bonded in three dimensions, it lay typically 13% above single crystals' measured values and 50% above polycrystals', and one in ten was off by a factor of 2."}, "notes": ["The conductivity is a mean over directions, for the perfect lattice as it is at 0 K, whether or not that survives to this temperature.", "The force constants were fitted to the forces in 90 randomly displaced supercells, with Born charges found by perturbation theory with r²SCAN.", "The strongest bonds set the cubic forces' share, which says little of a loosely held atom.", "The carriers' medians are weighted by the heat that each mode carries, and that of the free path needn't be the product of the other two. These medians follow whichever modes still carry the heat, so more scattering can raise them.", "Branches are counted from the lowest at each wavevector.", "The phonons' mesh has 675 wavevectors, and a listed mode's share of the heat is that of all its equivalent wavevectors together. The modes nearest Γ also stand for the longer waves that the mesh misses, so their shares, and those of the lowest frequencies, depend on the mesh. The four-phonon rates are sampled at random, so the lifetime and share of a mode that is scattered mostly that way can be far off.", "Tunnelling between branches is in the conductivity, and is left out of the shares of the heat and of the medians.", "An element's sites are numbered in the order in which the structure lists them.", "Wavevectors q are in the reciprocal axes of the conventional cell.", "The remaining notes are on the crystal's structure and ground state.", "A crystal with this formula and space group has been made, but this one began from another, predicted structure, and needn't have the same arrangement of atoms.", "The gap in r²SCAN is typically 20 to 30% too narrow, by our tests."], "structure": {"cell": {"a": 4.005, "c": 19.65}, "sites": [["Zn", "2a", 0, 0, 0], ["Zn", "2b", "1/3", "2/3", 0.1669], ["Zn", "2b", "1/3", "2/3", 0.8333], ["Se", "2a", 0, 0, 0.1251], ["Se", "2b", "1/3", "2/3", 0.2917], ["Se", "2b", "1/3", "2/3", 0.9581]], "relaxed_in": "r²SCAN", "starting_structure": "a calculated one from the Alexandria database"}, "values": {"conductivity_W_per_m_K": 15, "conductivity_by_axis_W_per_m_K": {"a": 16, "b": 16, "c": 13}, "isotopically_pure_conductivity_W_per_m_K": 16, "conductivity_in_100_nm_grains_W_per_m_K": 6.6, "conductivity_by_axis_within_one_100_nm_grain_W_per_m_K": {"a": 7.3, "b": 7.3, "c": 5.2}, "frequency_below_which_heat_is_carried_in_100_nm_grains_cm-1": {"50%": 67, "90%": 131}, "percent_of_heat_by_the_lowest_three_branches_in_100_nm_grains": 27, "lattice_thermal_diffusivity_mm2_per_s": 8.6, "isochoric_heat_capacity_MJ_per_m3_K": 1.73, "heat_carriers": {"median_free_path_nm": 130, "median_speed_km_per_s": 2.2, "median_lifetime_ps": 53, "percent_of_heat_capacity_that_carries_half_the_heat": 1.1}, "frequency_below_which_heat_is_carried_cm-1": {"50%": 42, "90%": 102}, "percent_of_heat_by_frequency_cm-1": {"0 to 20": 10, "20 to 40": 38, "40 to 60": 17, "60 to 80": 14, "80 to 100": 10, "100 to 120": 5, "120 to 140": 1, "over 140": 4}, "percent_of_heat_by_branch": {"1": 15, "2": 15, "3": 13, "4": 5, "5": 13, "6": 2, "7 to 36": 36}, "modes_that_carry_the_most_heat": [{"branch": 5, "at": "q = (1/15, 0, 1/3)", "equivalent_wavevectors": 12, "frequency_cm-1": 37, "speed_km_per_s": 4.2, "lifetime_ps": 150, "percent_of_heat": 7.8}, {"branch": 3, "at": "q = (1/15, 0, 0)", "equivalent_wavevectors": 6, "frequency_cm-1": 29, "speed_km_per_s": 4.4, "lifetime_ps": 240, "percent_of_heat": 7.7}, {"branch": 2, "at": "q = (1/15, 0, 1/3)", "equivalent_wavevectors": 12, "frequency_cm-1": 22, "speed_km_per_s": 2.6, "lifetime_ps": 160, "percent_of_heat": 3.4}, {"branch": 1, "at": "q = (1/15, 0, 1/3)", "equivalent_wavevectors": 12, "frequency_cm-1": 19, "speed_km_per_s": 2.2, "lifetime_ps": 240, "percent_of_heat": 3.3}, {"branch": 5, "at": "q = (0, 0, 1/3)", "equivalent_wavevectors": 2, "frequency_cm-1": 28, "speed_km_per_s": 4.8, "lifetime_ps": 190, "percent_of_heat": 2.6}, {"branch": 2, "at": "q = (1/15, 0, 0)", "equivalent_wavevectors": 6, "frequency_cm-1": 15, "speed_km_per_s": 2.2, "lifetime_ps": 290, "percent_of_heat": 2.4}, {"branch": 1, "at": "q = (1/15, 0, 0)", "equivalent_wavevectors": 6, "frequency_cm-1": 14, "speed_km_per_s": 2.2, "lifetime_ps": 260, "percent_of_heat": 2.1}, {"branch": 1, "at": "q = (1/15, 1/15, 1/3)", "equivalent_wavevectors": 12, "frequency_cm-1": 28, "speed_km_per_s": 2.1, "lifetime_ps": 160, "percent_of_heat": 1.7}], "heat_capacity_weighted_anharmonic_linewidth_percent_of_frequency": 0.95, "cubic_forces_at_classical_thermal_displacements_percent_of_harmonic": 22, "four_phonon_percent_of_heat_carrying_phonons_scattering": 16, "tunnelling_percent_of_conductivity": 2}, "measured": ["Measured on ZnSe (F-43m): thermal conductivity 0.19 W/(cm K) (298 K).", "Measured on ZnSe (F-43m): thermal conductivity 18 W/(m K) (300 K, CVD material).", "Measured on ZnSe (F-43m): thermal conductivity 19 W/(m K) (300 K).", "Measured on ZnSe (F-43m): thermal conductivity 18 W/(m K) (polycrystal, CVD)."], "ground_state": {"method": "r²SCAN", "program": "dft", "energy_above_hull_meV_per_atom": 0, "magnetic_order": "none"}, "notes_on_the_results": {"notes": ["The conductivity would be 21% higher without four-phonon scattering, and 2% lower in the relaxation-time approximation.", "Our own correction for the longest sound waves, which phono3py's mesh samples poorly, gives 13% of the conductivity.", "The grains' walls are taken to scatter every phonon. The conductivity in grains includes 0.24 W/(m K) of tunnelling, which was calculated again with the walls' scattering added to the modes' widths. The values by axis within one grain include tunnelling.", "By the fitted force constants, the lowest optical mode at Γ is 33 cm⁻¹, moving the atoms mostly perpendicular to c, with 53% of its kinetic energy on Se (32% on Se2 and 18% on Se3) and 47% on Zn (30% on Zn3 and 14% on Zn1); and the lowest mode of the waves that double the cell, at A, is 18 cm⁻¹, moving the atoms mostly perpendicular to c, with 54% of its kinetic energy on Se (18% on Se2 and 18% on Se3) and 46% on Zn (15% on Zn3 and 15% on Zn1). Under 40 cm⁻¹ the fit can be off by tens of cm⁻¹, and can hide a weak instability. A mode can be low because its atoms are heavy, so these shares needn't show which atom is held most loosely.", "A separate calculation of its harmonic spectrum, by frozen waves, found no imaginary mode at its own wavevectors."]}, "run_times": {"this_property": ["Drawing of randomly displaced supercells: 1 s on 4 vCPUs (AMD EPYC).", "r²SCAN single point, 76 runs: from 9 s (48 atoms, 6 k-points) to 66 s (60 atoms, 24 k-points) on 16 vCPUs, summing to 23 min.", "r²SCAN single point, 18 runs: from 24 s (48 atoms, 4 k-points) to 39 s (36 atoms, 9 k-points) on 4 vCPUs (AMD EPYC), summing to 10 min.", "r²SCAN DFPT permittivity and Born charges with their ground state (12 atoms, 98 k-points, 200-point k-mesh for the density and further k-points of its own for the field's response): 50 s on 16 vCPUs (AMD EPYC).", "phono3py and FourPhonon, phonon Boltzmann transport with three-phonon scattering and randomly sampled four-phonon processes, after a fit of force constants to given forces (12 atoms, 675 three-phonon q-points): 2.9 min on 16 vCPUs (AMD EPYC).", "Together these used 7.9 vCPU-hours."]}}